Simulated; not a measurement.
{"formula": "LiPa2TaO8", "space_group": "Cmmm", "property": "spin–orbit splittings at the band edges", "method": {"name": "r²SCAN with spin–orbit coupling", "program": "dft", "known_error": "In our tests on 11 semiconductors with no atom heavier than tellurium, r²SCAN's split-off energies were typically 5% under the measured ones (in Carrier and Wei, arXiv:cond-mat/0403409), while its gaps are usually too narrow, and its spin splittings have had only one test against measurement (Sakano et al., arXiv:1205.3005)."}, "notes": ["The bands, and so the gap, were made self-consistent with spin–orbit coupling, with no atom moved.", "The crystal has an inversion, which with time reversal keeps every level twofold, so no band's spins are split.", "Coordinates of k are in the reciprocal axes of the conventional cell.", "The remaining notes are on the crystal's structure and ground state.", "Few compounds of Pa have been made, so a missing competing phase is likelier than usual.", "Where empty 5f levels set the gap, that in r²SCAN can be far narrower than a hybrid functional's, and we haven't tested it against measurement.", "With spin–orbit coupling a gap in r²SCAN is usually too narrow, so it needn't be nearer the real one than the gap without."], "structure": {"cell": {"a": 6.671, "b": 6.897, "c": 7.09}, "sites": [["Li", "2a", 0, 0, 0], ["Pa", "4l", 0, 0.5, 0.2443], ["Ta", "2d", 0, 0, 0.5], ["O", "4g", 0.3073, 0, 0], ["O", "4h", 0.298, 0, 0.5], ["O", "8n", 0, 0.1936, 0.2921]], "relaxed_in": "r²SCAN", "starting_structure": "a calculated one from the Alexandria database"}, "values": {"r²SCAN_gap_without_the_coupling_eV": 3.2, "r²SCAN_gap_with_the_coupling_eV": 3.01, "valence_top_at": "near k = (0.17, 0, 0)", "conduction_bottom_at": "zone-boundary point k = (0, 1, 0)", "valence_spin_splitting_meV": 0, "valence_spin_splitting_coefficient_α_eV_Å": 0, "conduction_spin_splitting_meV": 0, "conduction_spin_splitting_coefficient_α_eV_Å": 0}, "ground_state": {"method": "r²SCAN", "program": "dft", "energy_above_hull_meV_per_atom": 99, "magnetic_order": "none"}, "notes_on_the_results": {"notes": ["Without the coupling, the conduction edge at the zone-boundary point k = (0, 1, 0) has three levels within 234 meV. With it, the second pair of levels there lies 111 meV higher than the first, and the third 460 meV higher. The closest fit to one threefold level has a split-off energy of 358 meV, with the reverse of the coupling's sign in p orbitals. That doesn't count as a value, since they may be unrelated f levels of Pa.", "Without the coupling, the valence edge isn't a threefold level that lies clear of the other bands, so it gets no split-off energy."]}, "run_times": {"this_property": ["r²SCAN+SOC single point with band energies (12 atoms, 72 k-points, with a search for the band edges over many further k-points): 15 s on 16 vCPUs (Intel Xeon)."]}}